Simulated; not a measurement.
{"molecule": "HfF2(NH3)", "what": "The cross section and rate for the ionisation of amminedifluorohafnium by electrons, with its polarisability, in the gas", "formula": "H3F2HfN", "ligands": {"NH3": "ammine"}, "about": "Each species is calculated as one molecule in vacuum, in its lowest form found. Molecules are chosen to fill series, and some have never been made.", "series": ["The ions of MF2(NH3), in the gas", "The ions of HfFₙ(NH3), in the gas"], "method": {"structure": "The lowest form found of the neutral, a singlet, from starts that the learned potential OrbMol-v2 proposed. It was relaxed in ωB97X-D3(BJ), in PySCF.", "cross_section": "The binary-encounter-Bethe (BEB) model of Kim and Rudd (Phys. Rev. A 50, 3954), a formula with no fitted constant, on the binding and kinetic energies of Hartree–Fock orbitals from PySCF 2.15.1. Those are in def2-TZVP. The level with the largest share (100%) of the orbital that ωB97X-D3(BJ)'s ion lacks is moved to ωB97M-V's vertical ionisation energy, as is any that lies above that, and the others keep Hartree–Fock's energies, which are often too deep. The rates depend strongly on those levels, so they're rougher than the peak. It's the total over all the ions that a collision gives, but leaves out excitation followed by autoionisation. Orbitals of like energies are listed together. Atoms beyond Ne have that basis uncontracted, and SBKJC core potentials, after Huo and Kim (Chem. Phys. Lett. 319, 576). Ionisation from those cores is left out.", "on_G₀W₀'s_levels": "The same sum, on ωB97X-D3(BJ)'s orbitals in that basis, with their binding energies from PySCF's G₀W₀ (density-fitted, by analytic continuation), and with no level moved. Each estimates a band of the photoelectron spectrum, without spin–orbit coupling, though beyond about 20 eV a real band often breaks up into satellites. Levels that DFT puts deeper than 40 eV only keep DFT's energies, and are marked so. A level's make-up is Löwdin's, in the free atoms' orbitals.", "dipole_and_polarisability": "ωB97M-V without its VV10 term, in PySCF, with all electrons in x2c-TZVPPall and diffuse functions. The polarisability is the electronic part alone, from the dipole in small static fields."}, "checks_against_measurements": ["On 1 measured peak cross section of a transition metal's compound, BEB on Hartree–Fock's levels is off by 0.30 Å² (2.0%), but that is too few to judge. BEB on G₀W₀'s levels is off by 9.7%.", "The rates, and the cross sections away from the peak, aren't checked.", "On 23 measured first photoelectron bands of transition metals' compounds (mostly closed shells), G₀W₀ is off by a mean of 0.25 eV (2.6%) and at most 0.7 eV, which passes the limit of 5% that was set beforehand. Their deeper levels aren't checked.", "On 16 measured polarisabilities (of hydrides, halides, three metallocenes and OsO4), ωB97M-V is off by a mean of 0.31 Å³ (3.6%), which passes the limit of 6% that was set beforehand, as do its trends. It had no case like this one, so this counts as unchecked."], "vertical_ionisation_energy_eV": {"ωB97M-V": 6.4, "PBE0-D3(BJ)": 6.25, "r²SCAN-D4": 6.23, "B2GP-PLYP-D3(BJ)": 6.34, "CCSD(T)": 6.48}, "Hartree–Fock_orbitals_[binding_eV,kinetic_eV,electrons]": [[6.1, 17.8, 2, "moved to the ionisation energy"], [15.3, 52.2, 2], [16.1, 80.6, 4], [16.6, 79.2, 4], [17.4, 76.8, 4], [19.9, 36.4, 4], [33.8, 49.7, 2], [39.8, 100.4, 2], [40.7, 101.4, 2], [45.0, 43.7, 2], [46.3, 49.4, 4], [82.1, 33.2, 2], [425.6, 601.8, 2], [714.0, 1013.4, 4]], "BEB_cross_section_Å²": {"8 eV": 0.89, "10 eV": 1.89, "12 eV": 2.66, "15 eV": 3.46, "20 eV": 4.83, "30 eV": 7.21, "50 eV": 9.09, "70 eV": 9.61, "100 eV": 9.49, "200 eV": 7.85, "500 eV": 4.83, "1000 eV": 3.0}, "its_peak": {"eV": 78, "Å²": 9.64}, "BEB_rate_coefficient_for_Maxwellian_electrons_m³_per_s": {"kT = 2 eV": {"value": 2e-15, "with_the_methods'_highest_and_lowest_ionisation_energies": [1.9e-15, 2.3e-15]}, "kT = 3 eV": {"value": 7.7e-15, "with_the_methods'_highest_and_lowest_ionisation_energies": [7.3e-15, 8.5e-15]}, "kT = 5 eV": {"value": 2.7e-14, "with_the_methods'_highest_and_lowest_ionisation_energies": [2.6e-14, 2.9e-14]}, "kT = 10 eV": {"value": 8.8e-14, "with_the_methods'_highest_and_lowest_ionisation_energies": [8.6e-14, 9.2e-14]}}, "on_G₀W₀'s_levels": {"G₀W₀_levels_[binding_eV,kinetic_eV,electrons,make-up]": [[6.2, 19.3, 2, "56% Hf 6s, 36% Hf 5d"], [13.7, 70.5, 2, "61% F 2p, 34% N 2p"], [14.0, 79.4, 4, "86% F 2p"], [14.5, 78.2, 4, "88% F 2p"], [15.1, 78.8, 2, "82% F 2p"], [15.4, 65.7, 2, "59% F 2p, 27% N 2p"], [18.8, 36.9, 4, "66% N 2p, 30% H 1s"], [29.9, 50.6, 2, "60% N 2s, 34% H 1s"], [34.6, 106.5, 4, "86% F 2s"], [41.3, 44.1, 4, "97% Hf 5p", "DFT's"], [41.9, 45.2, 2, "91% Hf 5p", "DFT's"], [73.7, 33.7, 2, "99% Hf 5s", "DFT's"], [394.2, 601.4, 2, "100% N 1s", "DFT's"], [672.6, 1012.9, 4, "100% F 1s", "DFT's"]], "BEB_cross_section_Å²": {"8 eV": 1.05, "10 eV": 2.05, "12 eV": 2.82, "15 eV": 3.77, "20 eV": 5.7, "30 eV": 8.36, "50 eV": 10.5, "70 eV": 11.1, "100 eV": 10.9, "200 eV": 8.94, "500 eV": 5.47, "1000 eV": 3.38}, "its_peak": {"eV": 76, "Å²": 11.1}, "BEB_rate_coefficient_for_Maxwellian_electrons_m³_per_s": {"kT = 2 eV": 2.3e-15, "kT = 3 eV": 8.6e-15, "kT = 5 eV": 3e-14, "kT = 10 eV": 1e-13}, "agreement": "Its first level, at 6.18 eV, is 3% below ωB97M-V's vertical ionisation energy without its spin–orbit shift. Its peak is 15% above that on Hartree–Fock's levels, and its rate at kT = 3 eV is 12% above theirs."}, "in_ωB97M-V": {"dipole_moment_D": 6.22, "mean_polarisability_Å³": 14.1}, "atoms_in_ωB97X-D3(BJ)_Å": "Hf 0.000 0.000 0.000; F -0.361 -1.836 0.390; F -1.360 1.254 0.479; N 2.001 -0.971 -0.810; H 2.420 -1.477 -0.028; H 1.728 -1.659 -1.514; H 2.711 -0.370 -1.215", "run_times": ["ωB97X-D3(BJ) relaxations of a neutral species, with its vibrations, and its single points in four functionals and with spin–orbit coupling, and its ions at that structure, its Hartree–Fock orbitals and its dipole in small fields, in PySCF (7 atoms): 1,751 s on 4 vCPUs (AMD EPYC).", "a repeat of a neutral's Hartree–Fock orbitals, in PySCF (7 atoms): 7 s on 16 vCPUs (AMD EPYC).", "ωB97X-D3(BJ) single points of a neutral and its cation, with the neutral's Hartree–Fock orbitals and G0W0 levels, in PySCF (7 atoms): 36 s on 4 vCPUs (AMD EPYC)."]}